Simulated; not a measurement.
{"formula": "SrGa2S4", "space_group": "Fddd", "property": "the gap and the moments in HISS, a hybrid with two range separations", "method": {"name": "a middle-range hybrid, starting from the crystal as relaxed in r²SCAN", "program": "dft", "run_in": "HISS", "in_general": "HISS has exact exchange only at middle range (Lucero et al., 2012). Spin–orbit coupling and zero-point motion are left out. Allowing for those, in our tests it usually beat HSE06 in main-group semiconductors above 1.5 eV (tetrahedral ones mostly within 0.3), copper and silver halides, and wide-gap ionic crystals, though there it stays too narrow. Narrower gaps were too wide, and transition-metal oxides' by up to 3 eV. The DFT code gives the levels and the moments, and our own scripts find the band edges among them.", "caveats": ["The authors of HISS fitted its three parameters partly to the band gaps of a small set of solids, and this crystal may have been among them."]}, "notes": ["The DFT code calculated the crystal as relaxed in r²SCAN, with no atom moved, in HISS, which has exact exchange only at middle range, on PBE: at most 36%, where two electrons are 0.8 Å apart, and none where they meet or are far apart."], "structure": {"origin_choice": 2, "cell": {"a": 12.257, "b": 20.592, "c": 21.041}, "sites": [["Sr", "8a", 0.125, 0.125, 0.125], ["Sr", "8b", 0.125, 0.125, 0.625], ["Sr", "16g", 0.125, 0.125, 0.3733], ["Ga", "32h", 0.0858, 0.3037, 0.2498], ["Ga", "32h", 0.1235, 0.2627, 0.7505], ["S", "32h", 0.0011, 0, 0.9182], ["S", "32h", 0.0012, 0.2503, 0.6685], ["S", "32h", 0.0062, 0.3451, 0.499], ["S", "32h", 0.0149, 0.0773, 0.751]], "relaxed_in": "r²SCAN", "starting_structure": "a calculated one from the Materials Project"}, "values": {"band_gap_by_HISS_in_eV": 4.44, "excess_of_the_least_direct_gap_over_the_band_gap_by_HISS_in_eV": 0.02}, "notes_on_the_results": {"notes": ["Band gap (HISS): 4.44 eV, indirect, from a point near k = (0, 0.78, 0) to a point near k = (0, 0.33, 0). At their nearest, the two edges' k-points lie 0.13 Å⁻¹ apart. The least direct gap is 4.45 eV, at a point near k = (0, 0.33, 0). r²SCAN's own gap is 3.27 eV, from a point near k = (0, 0.78, 0) to Γ, and its least direct gap is 3.29 eV. Here k is in the reciprocal axes of the conventional cell."]}, "run_times": {"this_calculation": ["HISS single point with band energies (56 atoms, 4 k-points, bands at 5 k-points): 11 min on 32 vCPUs (Intel Xeon)."]}}